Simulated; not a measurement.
{"formula": "Ba2Ag3AlGe4", "space_group": "P-4m2", "property": "relaxed structure and formation energy", "method": {"name": "r²SCAN", "program": "dft", "known_error": "On alloys and other crystals with few anions or none in our tests, it missed measured formation enthalpies by 0.05 eV per atom and volumes by 1.5% on average. Its competing phases and elements may have used any of our builds. Put on one zero, their energies agreed within 0.13 meV per atom in nine of ten, but about one magnetic run in fifty ended in another state."}, "notes": ["A learned potential took the relaxation's first steps, and DFT finished it. No distortion of lower symmetry was looked for, except any that an order of spins or orbitals brings, so the crystal may be unstable against one.", "The hull is built from a list of measured and predicted phases of these elements, in the same method. Most of those were relaxed by a learned potential and then loosely by DFT, which in a few left the potential's cell as it was.", "In our tests the cohesive energies of 22 transition metals missed by 0.4 eV per atom on average, and a compound carries its elements' errors in proportion.", "The states at the Fermi level are averaged over about 0.1 eV.", "A label such as Ag1 counts that element's sites, in the structure's order.", "The formation energy is relative to bcc Ba, fcc Ag, fcc Al and diamond Ge.", "Our list of phases has no other structure of this formula, so none was compared."], "structure": {"cell": {"a": 4.492, "c": 11.349}, "sites": [["Ba", "2g", 0, 0.5, 0.252], ["Ag", "1a", 0, 0, 0], ["Ag", "2g", 0, 0.5, 0.6306], ["Al", "1b", 0.5, 0.5, 0], ["Ge", "1c", 0.5, 0.5, 0.5], ["Ge", "1d", 0, 0, 0.5], ["Ge", "2g", 0, 0.5, 0.8683]], "relaxed_in": "r²SCAN", "before_relaxation": {"source": "a calculated one from the Alexandria database", "space_group": "P-4m2", "cell": {"a": 4.539, "c": 11.394}, "sites": [["Ba", "2g", 0, 0.5, 0.2501], ["Ag", "1a", 0, 0, 0], ["Ag", "2g", 0, 0.5, 0.6309], ["Al", "1b", 0.5, 0.5, 0], ["Ge", "1c", 0.5, 0.5, 0.5], ["Ge", "1d", 0, 0, 0.5], ["Ge", "2g", 0, 0.5, 0.8685]]}}, "values": {"formation_energy_eV_per_atom": -0.342, "energy_above_hull_meV_per_atom": 67, "cohesive_energy_eV_per_atom": 3.52, "band_gap_eV": 0.0, "states_at_fermi_level_per_eV_per_atom": 0.37, "unenhanced_sommerfeld_coefficient_mJ_per_K2_per_mol_of_atoms": 0.87, "density_g_per_cm3": 6.64, "volume_Å3_per_atom": 22.89, "magnetic_order": "none", "dimensions_of_bonding": 3, "is_polar": false, "nearest_neighbours_Å": {"Ag–Ge": 2.69, "Al–Ge": 2.7, "Ba–Ag": 3.44}, "neighbours": {"Ba": "6 Ag (4 at 3.44 and 2 at 3.64 Å), 8 Ge (4 at 3.46 and 4 at 3.60 Å) and 2 Al at 3.64 Å", "Ag1": "4 Ge at 2.70 Å, 4 Al at 3.18 Å and 4 Ba at 3.64 Å", "Ag2": "5 Ge (4 at 2.69 and 1 at 2.70 Å) and 4 Ba at 3.44 Å", "Al": "4 Ge at 2.70 Å, 4 Ag at 3.18 Å and 4 Ba at 3.64 Å", "Ge1 and Ge2": "4 Ag at 2.69 Å, 4 Ge at 3.18 Å and 4 Ba at 3.60 Å [distorted cuboctahedron]", "Ge3": "3 Ag at 2.70 Å, 2 Al at 2.70 Å and 4 Ba at 3.46 Å"}, "lowest_mixture_of_other_formulas": [{"formula": "BaGe2", "space_group": "Pnma", "share_of_atoms": 0.562, "formation_energy_eV_per_atom": -0.631, "structure_is_from": "the Materials Project"}, {"formula": "Ag4Al", "space_group": "P2_13", "share_of_atoms": 0.375, "formation_energy_eV_per_atom": -0.062, "structure_is_by_analogy": true}, {"formula": "BaAl2Ge2", "space_group": "Pnma", "share_of_atoms": 0.062, "formation_energy_eV_per_atom": -0.495, "structure_is_from": "the Materials Project"}], "energy_above_that_mixture_meV_per_atom": 67}, "notes_on_the_results": {"notes": ["No lower state came from starting with parallel spins."]}, "run_times": {"relaxation_and_ground_state": ["The learned potential PET-MAD, first guess at the structure, which DFT may not use (10 atoms): 15 s on 4 vCPUs (Intel Xeon).", "r²SCAN single point, 5 runs (10 atoms): from 7 s (128 k-points, light settings) to 20 s (128 k-points, spin-polarised, light settings) on 4 vCPUs (AMD EPYC), summing to 66 s.", "r²SCAN relaxation, 2 runs (10 atoms, 5 steps): 11 s (192 k-points) and 18 s (384 k-points) on 16 vCPUs (AMD EPYC).", "r²SCAN single point with band energies (10 atoms, 196 k-points, bands at 121 k-points): 19 s on 16 vCPUs (AMD EPYC).", "Together these used 18 vCPU-minutes."]}}